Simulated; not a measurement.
{"what": "The passage of one Cs atom through monolayer 1H-NbS₂ with no defect.", "series": ["Metals through monolayer 1H-NbS₂ with no defect (the metal changes)", "Cs through openings in monolayer 1H-NbS₂ (the opening changes)", "Cs through sheets with no defect (the sheet changes)"], "method": "Plane-wave PAW DFT in our DFT code, with a smooth cutoff about 330 eV, Gaussian smearing of 0.1 eV, a dipole correction and a search for lower electronic states at each minimum and top. Structures, and every value that names no other method, are from rev-vdW-DF2 on a shifted 2×2 k-mesh, at its own lattice constant. The values of r²SCAN+rVV10, RPBE are single points at those structures, and not their own minima or saddles. RPBE has no dispersion. In our tests r²SCAN+rVV10 made cells of this sheet magnetic with no guest, which is probably false and makes that method's values noisy. Each value under energies includes the change that rev-vdW-DF2 gave on a shifted 4×4 k-mesh. The periodic cell is neutral, with one guest, and the sheet free-standing, with no substrate, metal film or field. Energies are static, with no zero-point or thermal terms, and with collinear spin and no spin–orbit coupling.", "search": "The learned potential PET-MAD-S 1.6 proposed the structures: it dropped the atom on up to ten spots of each face (or of one, where they're alike) and put it at 16 random places in the sheet, all within 2.5 Å of the cell's middle, and relaxed 1 way through, of which 1 had its minima relaxed in DFT. The minima and tops given here were then relaxed in rev-vdW-DF2, with every atom free and the cell fixed, the tops by a climbing elastic band. The atom was also dropped on any of the usual sites that those lacked in rev-vdW-DF2 itself. The path is the lowest over all those hops, which may be joined through copies by symmetry. Hops that looked far lower than the highest weren't climbed. No path was tried on which the atom stays behind in place of one of the sheet's, so a lower route may exist.", "lab_check": "The barriers are unchecked, as we found no measured one for a metal's passage through a known opening. Against related measurements, mostly on supported sheets or bulk crystals, r²SCAN+rVV10 missed two of our marks. Taking a top under the free atom's energy plus 0.3 eV as passable, it gave 4 of 5 reported outcomes (3 of them inferred with DFT's help), but not the only one that was blocked, Au at bilayer silica. For K on graphene it gave a binding 46% (0.46 eV) stronger, and a height just over 7% lower, than those on graphite, against marks of 25% and 7%. It met our marks on 6 bond lengths in graphene's holes (1.2% off on average; 4 are EXAFS fits of N-doped carbon powders) and on adatoms' sites and magnetism (5 of 6 right, but not Co's site).", "known_errors": "The search can miss a lower path or minimum. A second one, with other random starts and twice the effort, moved 5 of 58 random cases' barriers by over 0.1 eV: one down by 0.4 eV (53%), and four up by 8 to 14%. Another learned potential led DFT to a barrier over 0.1 eV lower in 2 of 27 (by 4 to 5%), and to such a deeper minimum in 1 of 28 (by 7% of its binding). Cells about twice as large moved 10 barriers by 0.05 eV on average (1.5% of their mean, but 45% of the smallest), and their binding energies by up to 7%, though the cases that depend most on the k-mesh weren't among them. In 4 cases VASP, on the same structures, differed by up to 0.02 eV in the barrier (at most 8%) and up to 0.13 eV in the binding energy (29% of that one).", "definitions": "A minimum counts if the guest has pulled none of the sheet's atoms from its place, or else only where no other was found. A landing is the lowest such one that an atom dropped from that side relaxed into, which can lie within the sheet, or at which the proposed paths stopped at over 2.1 Å from the middle on that side, if the way from there has the same top. A barrier is the path's top over that landing, so it leaves out the energy to get away again afterwards. The binding energy is the free atom's and the empty sheet's, less that of the deepest minimum that counts, which needn't lie on the path. A height is over the sheet's middle plane, as that lies about the atom. The solid metal is bcc Cs.", "empty_sheet": {"cell": "Nb16S32", "unstrained_lattice_constant_A": 3.332, "faces_are_alike": true, "widest_straight_channel_radius_to_the_nuclei_A": 1.91, "cell_moment_muB": {"rev-vdW-DF2": 0.0, "r²SCAN+rVV10": 0.0, "RPBE": 0.03}, "work_function_of_the_upper_face_eV": 6.26}, "free_atom_moment_muB": {"rev-vdW-DF2": 1.0, "r²SCAN+rVV10": 1.0, "RPBE": 1.0}, "energies": {"barrier_from_above_eV": {"rev-vdW-DF2": 13.8, "r²SCAN+rVV10": 14.78, "RPBE": 14.49}, "binding_energy_eV": {"rev-vdW-DF2": 3.77, "r²SCAN+rVV10": 3.87, "RPBE": 3.3}, "top_over_the_free_atom_eV": {"rev-vdW-DF2": 10.03, "r²SCAN+rVV10": 10.91, "RPBE": 11.19}, "deepest_minimum_over_the_solid_metal_eV": {"rev-vdW-DF2": -3.05}, "top_over_the_solid_metal_eV": {"rev-vdW-DF2": 10.74}}, "agreement": {"barrier_from_above": "The 3 functionals span 0.98 eV (7% of rev-vdW-DF2's value), and agree on the sign.", "binding_energy": "The 3 functionals span 0.57 eV (15% of rev-vdW-DF2's value), and agree on the sign.", "top_over_the_free_atom": "The 3 functionals span 1.16 eV (12% of rev-vdW-DF2's value), and agree on the sign."}, "rates": {"about": "log₁₀ of the passages a second of an atom at the upper landing, by Arrhenius's law with an assumed, and not calculated, attempt frequency of 10¹³ per second. It leaves out getting away on the far side, and the atom's leaving by easier ways.", "at_100_C": {"rev-vdW-DF2": -173.4, "r²SCAN+rVV10": -186.6, "RPBE": -182.7, "spread_in_decades": 13.2}, "at_400_C": {"rev-vdW-DF2": -90.3, "r²SCAN+rVV10": -97.7, "RPBE": -95.5, "spread_in_decades": 7.3}}, "landing_from_above": {"height_A": 4.27, "nearest_neighbours_A": {"S": [3.35, 3.35, 3.35]}, "guest_hirshfeld_moment_muB": 0.0, "guest_bader_charge_e": 0.88, "largest_move_of_a_sheet_atom_A": 0.08, "cell_moment_muB": {"rev-vdW-DF2": 0.0, "r²SCAN+rVV10": 0.69, "RPBE": 0.18}, "work_function_of_the_upper_face_eV": 4.49}, "top_of_the_path": {"height_A": 0.0, "nearest_neighbours_A": {"Nb": [2.5, 2.5, 2.5, 3.86, 3.88, 3.88], "S": [2.8, 2.8, 2.8, 2.8, 2.8, 2.8]}, "guest_hirshfeld_moment_muB": 0.0, "guest_bader_charge_e": 0.45, "largest_move_of_a_sheet_atom_A": 0.58, "cell_moment_muB": {"rev-vdW-DF2": 0.0, "r²SCAN+rVV10": 0.72, "RPBE": 0.0}, "work_function_of_the_upper_face_eV": 6.1, "energy_of_bending_the_sheet_alone_eV": 6.58}, "path": {"about": "From above to below, in rev-vdW-DF2, without the finer mesh. Energies count from the landing from above, and the images' include the smearing's entropy.", "steps": [{"minimum_eV": 0.0, "height_A": 4.27, "nearest_neighbours_A": {"S": [3.35, 3.35, 3.35]}}, {"hop": "climbed", "top_eV": 13.86, "images_height_A": [4.27, 3.29, 2.23, 1.11, 0.0, -1.08, -2.17, -3.36, -4.28], "images_eV": [0.0, 2.4, 8.53, 11.35, 13.88, 11.46, 8.78, 2.0, 0.0], "images_cell_moment_muB": [0, 0, 0, 0, 0, 0, 0, 0, 0]}, {"minimum_eV": 0.0, "height_A": -4.27, "nearest_neighbours_A": {"S": [3.35, 3.35, 3.35]}}]}, "structures": {"about": "Cartesian positions in Å, from rev-vdW-DF2, of the guest and of 24 of the sheet's atoms about its way.", "cell": [[13.329, 0.0, 0.0], [-6.664, 11.543, 0.0], [0.0, 0.0, 17.0]], "empty": ["Nb 0.02 1.92 0.00", "S 1.66 0.96 1.58", "S 1.66 0.96 -1.58", "S -0.01 3.85 1.56", "S -0.01 3.85 -1.56", "Nb 1.66 -0.95 0.00", "S 3.32 -1.92 1.56", "S 3.32 -1.92 -1.56", "Nb 3.31 1.93 0.00", "Nb 1.68 4.79 0.00", "S -5.00 0.96 1.58", "S -5.00 0.96 -1.58", "Nb -3.31 -3.85 0.00", "S -3.34 -1.92 1.56", "S -3.34 -1.92 -1.56", "Nb -3.35 1.93 0.00", "S -1.67 0.96 1.55", "S -1.67 0.96 -1.55", "S -3.33 3.85 1.58", "S -3.33 3.85 -1.58", "Nb -0.02 -3.84 0.00", "Nb -1.66 -0.98 0.00", "S 0.00 -1.92 1.57", "S 0.00 -1.92 -1.57"], "landing_from_above": ["Cs 0.00 -0.01 4.27", "Nb 0.00 1.95 -0.02", "S 1.68 0.97 1.53", "S 1.66 0.97 -1.55", "S 0.00 3.85 1.58", "S -0.01 3.86 -1.57", "Nb 1.72 -0.99 -0.02", "S 3.33 -1.92 1.60", "S 3.35 -1.93 -1.58", "Nb 3.38 1.92 -0.02", "Nb 1.65 4.80 0.00", "S -5.00 0.97 1.57", "S -5.01 0.96 -1.56", "Nb -3.33 -3.84 0.00", "S -3.33 -1.92 1.58", "S -3.35 -1.92 -1.57", "Nb -3.36 1.94 -0.01", "S -1.68 0.97 1.54", "S -1.68 0.97 -1.56", "S -3.34 3.85 1.57", "S -3.33 3.86 -1.56", "Nb 0.03 -3.89 -0.02", "Nb -1.69 -0.97 -0.02", "S 0.00 -1.94 1.53", "S 0.00 -1.92 -1.55"], "top_of_the_path": ["Cs -0.01 0.00 0.00", "Nb 0.00 2.51 0.00", "S 1.93 1.10 1.70", "S 1.93 1.10 -1.70", "S 0.00 4.08 1.69", "S 0.00 4.08 -1.69", "Nb 2.16 -1.25 0.00", "S 3.53 -2.04 1.69", "S 3.53 -2.04 -1.69", "Nb 3.35 1.94 0.00", "Nb 1.70 4.85 0.00", "S -5.07 0.95 1.55", "S -5.07 0.95 -1.55", "Nb -3.35 -3.89 0.00", "S -3.54 -2.04 1.69", "S -3.54 -2.04 -1.69", "Nb -3.35 1.93 0.00", "S -1.93 1.12 1.71", "S -1.93 1.12 -1.71", "S -3.36 3.91 1.55", "S -3.36 3.91 -1.55", "Nb 0.00 -3.87 0.00", "Nb -2.17 -1.25 0.00", "S 0.01 -2.22 1.70", "S 0.01 -2.22 -1.70"]}, "run_times": ["relaxation with rev-vdW-DF2 in our DFT code (3 atoms): 11 s on 8 vCPUs (AMD EPYC).", "starting structures, relaxed by the learned potential PET-MAD-S 1.6 (48 atoms): 43 s on 4 vCPUs (AMD EPYC).", "rev-vdW-DF2 relaxations in our DFT code, with searches for lower electronic states, 8 runs (48 to 49 atoms): 61 to 223 s each on 16 vCPUs (AMD EPYC, Intel Xeon).", "a search for resting places and paths, by the learned potential PET-MAD-S 1.6 (49 atoms): 400 s on 8 vCPUs (AMD EPYC).", "rev-vdW-DF2 climbing elastic band in our DFT code, with a search for lower electronic states at its top (49 atoms): 411 s on 16 vCPUs (AMD EPYC).", "single points in our DFT code, with searches for lower electronic states, by rev-vdW-DF2, r²SCAN+rVV10, RPBE, 4 runs (1 to 49 atoms): 29 to 1,366 s each on 16 vCPUs (AMD EPYC, Intel Xeon).", "single points in our DFT code, with searches for lower electronic states, by rev-vdW-DF2 (48 atoms): 59 s on 16 vCPUs (AMD EPYC).", "rev-vdW-DF2 relaxation of the solid metal in our DFT code (1 atoms): 21 s on 8 vCPUs (AMD EPYC)."]}